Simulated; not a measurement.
{"formula": "Ba6Y3Cu9O20", "space_group": "Pmmm", "property": "relaxed structure and formation energy", "method": {"name": "r²SCAN", "program": "dft", "known_error": "On oxides and halides in our tests, it missed measured formation enthalpies by 0.07 eV per atom and volumes by 1% on average. Its competing phases and elements may have used any of our builds. Put on one zero, their energies agreed within 0.13 meV per atom in nine of ten, but about one magnetic run in fifty ended in another state."}, "notes": ["A learned potential took the relaxation's first steps, and DFT finished it. No distortion of lower symmetry was looked for, except any that an order of spins or orbitals brings, so the crystal may be unstable against one.", "The hull is built from a list of measured and predicted phases of these elements, in the same method. Most of those were relaxed by a learned potential and then loosely by DFT, which in a few left the potential's cell as it was.", "In our tests the cohesive energies of 22 transition metals missed by 0.4 eV per atom on average, and a compound carries its elements' errors in proportion.", "The states at the Fermi level are averaged over about 0.1 eV.", "A label such as Ba1 counts that element's sites, in the structure's order.", "The formation energy is relative to bcc Ba, hcp Y (ferromagnetic in r²SCAN, unlike the real metal; the moments lower that metal by about 40 meV per Y atom), fcc Cu and O₂ molecules.", "Our list of phases has no other structure of this formula, so none was compared.", "r²SCAN binds monovalent Cu in oxides too weakly against divalent Cu and the metal, by about 0.1 eV for each Cu atom in our test against measurement. So it makes Cu₂O unstable against CuO and Cu, though the real one is stable.", "Without a U, r²SCAN can turn an insulating oxide or halide with moments into a metal.", "r²SCAN can give a metal moments that are too large, or that the real one lacks, and can choose the wrong order."], "values": {"formation_energy_eV_per_atom": -2.083, "energy_above_hull_meV_per_atom": 5, "cohesive_energy_eV_per_atom": 5.15, "band_gap_eV": 0.0, "states_at_fermi_level_per_eV_per_atom": 0.27, "unenhanced_sommerfeld_coefficient_mJ_per_K2_per_mol_of_atoms": 0.64, "density_g_per_cm3": 6.33, "volume_Å3_per_atom": 13.69, "magnetic_order": "antiferromagnetic", "kind_of_order_is_decided_in_this_method": true, "net_moment_μB_per_formula_unit": 0.0, "dimensions_of_bonding": 3, "is_polar": false, "nearest_neighbours_Å": {"Cu–O": 1.77, "Y–O": 2.39, "Ba–O": 2.7}, "neighbours": {"Ba1": "10 O at 2.74 to 3.01 Å", "Ba2": "9 O at 2.70 to 2.97 Å", "Y1 and Y2": "8 O at 2.39 to 2.40 Å [YO₈ cube]", "Cu1": "2 O at 1.77 Å (180° apart)", "Cu2": "4 O (2 at 1.86 and 2 at 1.94 Å) [CuO₄ square]", "Cu3 and Cu4": "5 O (4 at 1.92 to 1.95 and 1 at 2.34 to 2.45 Å) [CuO₅ square pyramid]", "O1": "2 Cu at 1.94 Å (177° apart) and 4 Ba (2 at 2.83 and 2 at 2.92 Å)", "O2, O3, O5 and O7": "2 Cu at 1.92 to 1.95 Å (166 to 167° apart), 2 Y at 2.39 to 2.40 Å and 2 Ba at 2.89 to 3.01 Å", "O4 and O6": "2 Cu (1 at 1.77 to 1.86 and 1 at 2.34 to 2.45 Å) (179 to 180° apart) and 4 Ba at 2.70 to 2.80 Å"}, "shortest_distances_of_other_pairs_Å": {"Y–Cu": 3.18, "Cu–Cu": 3.29, "Ba–Cu": 3.34, "Ba–Y": 3.65, "Ba–Ba": 3.77, "Y–Y": 3.83}, "lowest_mixture_of_other_formulas": [{"formula": "Ba2YCu4O8", "space_group": "Cmmm", "share_of_atoms": 0.526, "formation_energy_eV_per_atom": -1.899, "structure_is_from": "the Materials Project"}, {"formula": "Ba2YCu3O6", "space_group": "P4/mmm", "share_of_atoms": 0.232, "formation_energy_eV_per_atom": -2.131, "structure_is_from": "the Materials Project"}, {"formula": "Ba4YCu3O9", "space_group": "Pm-3n", "share_of_atoms": 0.179, "formation_energy_eV_per_atom": -2.271, "structure_is_from": "the Materials Project"}, {"formula": "BaY2CuO5", "space_group": "Pnma", "share_of_atoms": 0.063, "formation_energy_eV_per_atom": -2.987, "structure_is_from": "the Materials Project"}], "energy_above_that_mixture_meV_per_atom": 5}, "structure": {"cell": {"a": 3.869, "b": 11.482, "c": 11.711}, "sites": [["Ba", "2q", 0, 0, 0.3178], ["Ba", "4u", 0, 0.3284, 0.3115], ["Y", "1a", 0, 0, 0], ["Y", "2m", 0, 0.3334, 0], ["Cu", "1h", 0.5, 0.5, 0.5], ["Cu", "2p", 0.5, 0.1694, 0.5], ["Cu", "2t", 0.5, 0.5, 0.1404], ["Cu", "4v", 0.5, 0.166, 0.1418], ["O", "2n", 0, 0.1738, 0.5], ["O", "2r", 0, 0.5, 0.1219], ["O", "2s", 0.5, 0, 0.1214], ["O", "2t", 0.5, 0.5, 0.3492], ["O", "4u", 0, 0.1669, 0.122], ["O", "4v", 0.5, 0.1669, 0.3414], ["O", "4v", 0.5, 0.3331, 0.1218]], "relaxed_in": "r²SCAN", "before_relaxation": {"source": "a calculated one from the Open Quantum Materials Database", "space_group": "Pmmm", "cell": {"a": 3.878, "b": 11.462, "c": 11.695}, "sites": [["Ba", "2q", 0, 0, 0.3186], ["Ba", "4u", 0, 0.3293, 0.3128], ["Y", "1a", 0, 0, 0], ["Y", "2m", 0, 0.3343, 0], ["Cu", "1h", 0.5, 0.5, 0.5], ["Cu", "2p", 0.5, 0.1695, 0.5], ["Cu", "2t", 0.5, 0.5, 0.1478], ["Cu", "4v", 0.5, 0.1661, 0.1444], ["O", "2n", 0, 0.1729, 0.5], ["O", "2r", 0, 0.5, 0.121], ["O", "2s", 0.5, 0, 0.1216], ["O", "2t", 0.5, 0.5, 0.3475], ["O", "4u", 0, 0.1661, 0.1223], ["O", "4v", 0.5, 0.1667, 0.3411], ["O", "4v", 0.5, 0.3318, 0.1227]]}}, "notes_on_the_results": {"notes": ["Through its 10 O, Ba1 shares faces with 4 Ba, 1 Y and 4 Cu, edges with 1 Ba and 4 Cu, and corners with 6 Ba and 4 Y. Through its 9 O, Ba2 shares faces with 4 Ba, 1 Y and 4 Cu, edges with 2 Cu, and corners with 6 Ba, 4 Y and 2 Cu. Through its 8 O, each Y shares faces with 2 Ba, edges with 4 Y and 8 Cu, and corners with 8 Ba. Through its 2 O, Cu1 shares corners with 8 Ba and 2 Cu (Cu–O–Cu 180°). Through its 4 O, Cu2 shares edges with 8 Ba, and corners with 4 Cu (Cu–O–Cu 177 to 179°). Through their 5 O, Cu3 and Cu4 each share faces with 4 Ba, edges with 4 Y, and corners with 5 Cu (Cu–O–Cu 166 to 180°).", "The relaxed crystal is itself among the listed phases, one from OQMD."]}, "run_times": {"relaxation_and_ground_state": ["The learned potential PET-MAD, first guess at the structure, which DFT may not use (38 atoms): 20 s on 4 vCPUs (AMD EPYC).", "r²SCAN single point, 18 runs: from 14 s (38 atoms, 48 k-points, light settings) to 3.2 min (76 atoms, 81 k-points, spin-polarised) on 16 vCPUs (AMD EPYC), summing to 19 min.", "r²SCAN relaxation, 3 runs (spin-polarised): from 70 s (38 atoms, 90 k-points, 5 steps) to 3.6 min (76 atoms, 45 k-points, 6 steps) on 16 vCPUs (AMD EPYC), summing to 6.0 min.", "r²SCAN single point with band energies (76 atoms, 81 k-points, bands at 44 k-points, spin-polarised): 4.7 min on 16 vCPUs (AMD EPYC).", "Together these used 7.9 vCPU-hours."]}}